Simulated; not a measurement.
{"formula": "CuTa2S6", "space_group": "C2/m", "property": "orbital make-up of the electronic states", "method": {"name": "r²SCAN+rVV10, with Löwdin's projections of the states", "program": "our DFT code", "known_error": "In our tests on 61 crystals, our DFT code and VASP agreed within 0.05 eV on a centre and 1 point on a share nine times in ten, but another choice of orbitals often changes a share by 10 to 60% of itself, and typically moves a centre by 0.1 eV, or by 0.3 for an early metal's d and 0.7 for a metal's p."}, "notes": ["Our DFT code projects the states on free atoms' orbitals, made orthogonal by Löwdin's method, and our own script averages over energy, so counts and shares are approximate.", "A shell's centre is the mean energy of the middle 80% of its filled states, over all its element's atoms, and its marks are the means around their 10% and 90% points. Its count includes its share of the bonds, so a formally empty shell has one too.", "Energies are from the Fermi level, and states are counted down to −12 eV, or −17 for Ta 5d and S 3p. A shell may have gaps between its marks, so its centre is a mean and needn't be a level. Weight in a distant band can pull a mark far out, and the centre too.", "Densities of states are of both spins, and are converged to about 5%, except beside narrow peaks and in dips. Those at the Fermi level are averaged over about 0.1 eV, so beside a steep edge they take in its tail.", "The rest of the states lies in shells that aren't named, such as most elements' outer s, or in no orbital, as between the atoms. Most metals' empty p shells aren't projected on, so their neighbours' counts and shares take in part of that weight.", "These states are calculated without spin–orbit coupling, which would split Ta 5d."], "caution": "The crystal's structure or ground state is in some doubt; see the notes after the results.", "values": {"filled_shells": {"Cu 3d": {"electrons_per_atom": 9.5, "centre_eV": -3.73, "lower_mark_eV": -5.2, "upper_mark_eV": -2.5}, "Ta 5d": {"electrons_per_atom": 3.6, "centre_eV": null, "lower_mark_eV": null, "upper_mark_eV": -1.5}, "S 3p": {"electrons_per_atom": 4.5, "centre_eV": -3.45, "lower_mark_eV": -5.8, "upper_mark_eV": -1.3}}, "states_at_the_fermi_level_per_eV_per_atom": 0.37, "mean_states_per_eV_per_atom_in_ranges_from_the_fermi_level": {"−1.5 to 0 eV": 0.33, "−0.3 to 0 eV": 0.39, "0 to 0.3 eV": 0.21, "0 to 1.5 eV": 0.29}, "shares_at_the_fermi_level_percent": {"S 3p": 51, "Ta 5d": 29, "Cu 3d": 12, "the rest": 8}, "states_at_the_fermi_level_per_eV_per_atom_of_its_element": {"Cu 3d": 0.41, "Ta 5d": 0.48, "S 3p": 0.28}}, "structure": {"cell": {"a": 11.985, "b": 3.276, "c": 10.026, "beta": 117.48}, "sites": [["Cu", "2a", 0, 0, 0], ["Ta", "4i", 0.3137, 0, 0.7068], ["S", "4i", 0.0123, 0, 0.2324], ["S", "4i", 0.214, 0, 0.1256], ["S", "4i", 0.3422, 0, 0.4636]], "relaxed_in": "r²SCAN+rVV10", "starting_structure": "a calculated one from the Alexandria database"}, "ground_state": {"method": "r²SCAN+rVV10", "program": "our DFT code", "energy_above_hull_meV_per_atom": 70, "magnetic_order": "antiferromagnetic"}, "notes_on_the_results": {"notes": ["Part of Ta 5d lies far down, among the s bands, which pull its lower mark down to −11.1 eV, and can pull its centre too, which comes out at −4.27 eV, so neither is given as a value.", "Within 1.5 eV of the Fermi level the density of states, per eV and atom and averaged over about 0.1 eV, is highest (0.63) at the lower end of that range. Within 1.5 eV of the Fermi level it is lowest (0.073) at −0.50 eV.", "The remaining notes are on the crystal's structure and ground state.", "Only some starts reach its moments, and DFT often gives such a metal moments that the real one lacks, so this one's may not be real."]}, "run_times": {"this_property": ["Our DFT code, r²SCAN+rVV10 single point with density of states (18 atoms, 144 k-points, 968-point k-mesh for the density of states, spin-polarised): 2.9 min on 16 vCPUs (AMD EPYC)."]}}